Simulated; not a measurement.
{"formula": "LiTa3O8", "space_group": "C2/c", "property": "point defect", "of": {"defect": "Cl on O's site", "site": ["O", "8f", 0.1461, 0.0491, 0.0639]}, "method": {"name": "r²SCAN supercell at one k-point, searched from several starting structures in PBEsol, corrected for its size, and set against HSE06's band edges, with the energies of the states that are stable or nearly so from a larger supercell of 192 atoms", "program": "VASP 6.6.1, with our DFT code for the band edges and the permittivity, and pydefect 0.10.1 for the correction", "known_error": "Twenty donors' levels were 0.15 eV from measured ones on average, but the seven deeper than 0.1 eV were 0.4 off and the worst 1.4; formation energies were 0.5 eV off for Schottky and Frenkel pairs, nearly all in halides, and a like calculation of neutral oxygen vacancies was 0.8 eV off; those tests had no larger supercell."}, "notes": ["The remaining notes are on the crystal's structure and ground state.", "In a wide-gap oxide of Ti, V, Nb, Ta, Mo or W, the gap in r²SCAN is typically 0 to 15% below the measured edge of absorption, by our tests."], "caution": "Some of these results are doubtful; see the notes after them.", "structure": {"cell": {"a": 9.429, "b": 11.565, "c": 5.045, "beta": 90.95}, "sites": [["Li", "4e", 0, 0.1571, 0.25], ["Ta", "4e", 0, 0.6692, 0.25], ["Ta", "8f", 0.2406, 0.0868, 0.7463], ["O", "8f", 0.1167, 0.197, 0.6048], ["O", "8f", 0.1166, 0.3219, 0.0754], ["O", "8f", 0.1325, 0.4365, 0.5817], ["O", "8f", 0.1461, 0.0491, 0.0639]], "relaxed_in": "r²SCAN", "starting_structure": "a calculated one from the Materials Project"}, "values": {"host_band_gap_eV": 4.94, "stable_charges": [1, 0, -1], "transition_levels": [{"charges": "+1/0", "above_valence_band_eV": 4.5, "below_conduction_band_eV": 0.44, "kind": "electron localised at the defect"}, {"charges": "0/-1", "above_valence_band_eV": null, "below_conduction_band_eV": null}], "formation_energy_with_fermi_level_at_valence_band_top_eV": {"+1": -2.64, "0": 1.86, "-1": 6.66}, "formation_energy_with_fermi_level_in_mid_gap_eV": -0.17, "growth_for_these_energies": {"favours_the_defect": "most", "chemical_potentials_from_elements_at_0_K_eV": {"Cl": -2.2, "O": -4.17}, "in_equilibrium_with": ["solid Ta₂O₅ (structure by analogy)", "solid LiCl from the Materials Project", "solid LiTa₄O₈ (structure by analogy)"]}, "unpaired_electrons": {"+1": 0, "0": 1, "-1": 0}, "capture_of_a_carrier": {"charge_before": 0, "captures": "hole", "zero_phonon_line_eV": 4.5, "relaxation_energy_eV": 0.73, "mean_phonon_energy_meV": 80, "huang_rhys_factor": 9.1, "classical_barrier_to_nonradiative_capture_eV": 4.86, "emission_peak_if_radiative_eV": 3.77, "emission_width_at_300_K_eV": 0.6}}, "ground_state": {"method": "r²SCAN", "program": "our DFT code", "energy_above_hull_meV_per_atom": 0, "magnetic_order": "none"}, "notes_on_the_results": {"notes": ["Charges from +1 to −1 were calculated, in a supercell of 96 atoms whose images lie 10.1 Å apart. There, at one mean-value k-point, away from Γ, VASP relaxed 33 defect structures with PBEsol, and then, with r²SCAN, the best at each charge that the defect held. A relaxation stops, often at its first step in the second functional, once it is predicted to gain under 4 meV more in the first or 8 meV in the second, and that gain is counted. One that runs out of steps may have up to 50 meV left. The size correction (after Kumagai and Oba) uses a static permittivity of 24 to 30 by axis. Each of three sites of O had its own search through the charges. The numbers here are for the site O4, on which the defect costs least in r²SCAN, to within 0.05 eV, at a charge of 0. Of the four sites that O has, only three were calculated.", "Aligned by the mean electrostatic potential, HSE06's valence-band top lies 0.70 eV below r²SCAN's, and its conduction-band bottom 0.33 eV above r²SCAN's, whose gap is 3.91 eV with the supercell's settings. These values leave out spin–orbit coupling, which narrows the ground state's gap by 0.03 eV. Unless it is said below, a deep level stays put while those edges move, so its depth changes by that edge's shift.", "With r²SCAN, VASP also relaxed the states that are stable or nearly so in a larger supercell, of 192 atoms whose images lie 13.7 Å apart, and corrected them likewise. That changed their energies by +0.02 eV at +1, −0.01 eV at 0 with the electron trapped and −0.04 eV at −1. The results include those changes, while the structures, the relaxation that follows a capture and any other state's energy are the first cell's. Counting from the valence-band top, the first cell alone gave (+1/0) at 4.53 eV; (0/−1) unsettled at 4.83 eV.", "At the level (+1/0) the electron is localised on a single Ta (one with 1 Cl and 5 O neighbours). Its energy is taken from the orbital that it fills, in the distorted cell with that orbital empty, since r²SCAN would spread it out, and moves with the conduction-band bottom from r²SCAN to HSE06. The level (0/−1) isn't settled, since if the localised electron comes out too deep, it comes out too near the conduction band. The crossing (+1/−1) doesn't depend on that, and lies 4.65 eV above the valence-band top.", "At a charge of +1, it has 1 Li at 2.28 Å and 2 Ta at 2.42 to 2.50 Å, where O had 2 Ta at 1.90 to 2.02 Å and 1 Li at 2.09 Å, and lies 0.4 Å off the site. At a charge of −1, it has 1 Li at 2.19 Å and 2 Ta at 2.37 Å, where O had 2 Ta at 1.90 to 2.02 Å and 1 Li at 2.09 Å, and lies 0.6 Å off the site, and one Li atom has moved 0.8 Å away from the defect's site. At a charge of 0 the defect has the localised electron. 58% of its orbital is on one Ta, with 20% in all on two more Ta nearby. The first Ta's 5 bonds to O, of 1.86 to 2.29 Å, change by between −0.01 and +0.09 Å, and its bond to Cl, of 2.42 Å, shortens by 0.03 Å.", "At a charge of 0 the defect can capture a hole from the valence-band top, which frees 4.50 eV. The atoms then move, by 2.3 amu^½ Å in mass-weighted distance, and give 0.73 eV to phonons, so the emission peaks at 3.77 eV. Of that relaxation, 0.31 eV is the correction for the cell's size, mostly for the ions' polarisation beyond it. The motion and its forces are only those within the cell. By the forces that set off that motion, the phonons' mean energy is 80 meV, and so the Huang–Rhys factor is 9.1. That makes the band 0.57 eV wide at half its height in the cold, and 0.60 eV at 300 K. The two states' parabolas cross 4.9 eV up, which is the classical barrier to capture without light. Any error in HSE06's gap passes into these energies. Stiff modes rule the phonons' mean energy, so the Huang–Rhys factor is a lower bound. The hole is taken from its band's edge, though by this method it first traps itself in this crystal, by 0.77 eV, which would lower the zero-phonon line by as much. In our tests in GaN, this method's emission peaks were 0.15 to 0.9 eV too low.", "At a charge of −1 the extra electrons spread widely from each of the search's usual starting structures that settled in PBEsol, whose conduction band lies too low. So four distorted starting structures were relaxed again at a k-point where that band lies 0.20 eV higher. The lowest structure that kept those electrons localised was relaxed in r²SCAN at the usual k-point, and kept them there too.", "The levels on the other sites are only for information, and are from r²SCAN's energies in the first supercell, counted from HSE06's valence-band top. On O2 it costs 0.29 eV more in mid-gap, and has (+1/0) at 4.56 eV. On O1 it costs 0.55 eV more in mid-gap, and has (+1/0) at 4.63 eV.", "By this method an electron also traps itself in the perfect crystal, by perhaps 0.16 eV, so no more than the rest of its depth binds it to the defect.", "These numbers aren't settled, and are only for information. Counted from the valence-band top, the runs put the level (0/−1) at 4.80 eV.", "Cl₂ and O₂ are taken as no richer than at 1000 K and 1 bar, and all else is at 0 K. With the Fermi level less than 2.64 eV above the valence-band top its energy is below zero, so it would form until it had pushed the Fermi level back.", "The charge 0 is stable by only 0.15 eV, which is within this method's error, so it may not be stable at all. Only the nearest neighbours are listed, so longer bonds may be left out. An element's sites are numbered in the order in which the structure lists them. In such a compound of Ta, HSE06's gap may be too wide as well as too narrow, and the levels' depths err with it. The edges' error also passes into the formation energies of charged states, and of those with a shallow or localised carrier."]}, "run_times": {"this_property": ["Our DFT code, r²SCAN single point (24 atoms, 36 k-points): 7 s on 4 vCPUs (AMD EPYC 9R45).", "Our DFT code, HSE06 single point with band energies (24 atoms, 24 k-points, bands at 6 k-points): 64 s on 16 vCPUs (AMD EPYC).", "Our DFT code, r²SCAN single point with band energies (24 atoms, 90 k-points, bands at 4 k-points): 7 s on 16 vCPUs (AMD EPYC).", "Our DFT code, r²SCAN DFPT Γ-point phonons, permittivity and Born charges with their ground state (24 atoms, 36 k-points, further k-points of its own for the field's response): 52 s on 16 vCPUs (AMD EPYC).", "pydefect, finite-size charge corrections, 47 runs: 2 to 4 s each on 4 vCPUs, summing to 1.8 min.", "Its runs, timed or not, include those on the perfect crystal, and any on an element, but not those behind its hull of competing phases."]}}